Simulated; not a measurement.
{"formula": "Pd3Pt2Ag", "space_group": "P4/mmm", "property": "optical response and colour of a metal", "method": {"name": "r²SCAN", "program": "dft", "known_error": "In our tests on 21 metals, its reflectance near 633 nm missed the measured one by 4 percentage points in the median, but by 19 to 28 in copper, TiN and AuAl₂, and in an earlier test by 38 in VN."}, "notes": ["The spectrum is that of independent particles, without local fields or spin–orbit coupling. The free electrons' damping isn't calculated, but taken as 0.1 eV. The transitions between bands are smeared by 0.1 eV, and their lifetimes, which would smooth peaks and dips, are left out.", "A reflectance is a flat surface's at normal incidence, and the colour is that of its mirror reflection in daylight. They and ε are means over polarisations. The film is free-standing and has that mean ε, and the sunlight is AM1.5G. The sphere is far smaller than the wavelength, and a value for a range is a mean over photon energy.", "These are the figures of the magnetic order that is given, and can change much with that order. The plasma energy and colour can be far off if the moments are false.", "The lowest plasmon is taken as the first energy at which ε₁ rises through zero with an ε₂ under 2, or under 5 if that zero is sharp."], "caution": "The crystal's structure or ground state is in some doubt; see the notes after the results.", "values": {"unscreened_plasma_energy_of_free_electrons_eV": 5.87, "least_unscreened_plasma_energy_over_polarisations_eV": 4.88, "polarisation_of_plasmon_and_onset": "across c", "lowest_plasmon_eV": null, "interband_onset_eV": null, "reflectance_percent": {"450 nm": 64, "550 nm": 69, "633 nm": 72, "650 nm": 73}, "permittivity_at_633_nm": {"ε1": -16, "ε2": 19}, "interband_ε2": {"0.5 eV": 119, "0.75 eV": 74, "1 eV": 47, "1.25 eV": 36, "1.5 eV": 28, "2 eV": 18, "3 eV": 11, "5 eV": 4.4}, "plasmonic_quality_−ε1/ε2_at_633_nm": 0.85, "colour_CIELAB": {"L*": 87, "a*": 0, "b*": 4, "C*": 4}, "sunlight_absorbed_by_an_opaque_piece_percent": 25, "daylight_through_a_10_nm_film_percent": 22, "width_of_hyperbolic_range_eV": 0.0, "absorption_of_a_small_sphere_in_water_um2_per_um3": {"400 to 700 nm": 15, "700 to 1350 nm": 2.8}, "mean_interband_ε2_from_800_to_2500_nm": 56}, "structure": {"cell": {"a": 2.774, "c": 11.987}, "sites": [["Pd", "1a", 0, 0, 0], ["Pd", "2g", 0, 0, 0.3276], ["Pt", "2h", 0.5, 0.5, 0.1632], ["Ag", "1d", 0.5, 0.5, 0.5]], "relaxed_in": "r²SCAN", "starting_structure": "a calculated one from the Alexandria database"}, "ground_state": {"method": "r²SCAN", "program": "dft", "energy_above_hull_meV_per_atom": 20, "magnetic_order": "ferromagnetic", "kind_of_order_is_decided_in_this_method": false}, "notes_on_the_results": {"notes": ["The free electrons' plasma energy is 5.87 eV (6.3 across c and 4.9 along c). The plasmon is given for light polarised across c, where the crystal conducts best. That polarisation's ε₁ first rises through zero at 7.17 eV, but with an ε₂ of 2.8 that is too damped to count as a plasmon. With such a loss a zero counts only if its width is under a fifth of its energy, and this one's width is 5.68 eV. That polarisation has no plasmon up to 24 eV.", "For light polarised across c, the ε₂ of the transitions between bands is already over 1 at 0.3 eV, the lowest energy that is looked at, so no onset is given.", "The absorption of a small sphere of it in water has no strong, clear peak between 0.5 and 5 eV, but rises to 116 μm² per μm³ by 5 eV. The sphere's plasmon needs ε₁ near −3.5 and a small ε₂.", "From 7.18 eV to 7.28 eV, ε₁ is negative for one polarisation and positive for another. But to count as hyperbolic it has to be larger in size than ε₂ in both, and no such range is 0.05 eV wide. Within that stretch it comes nearest at 7.23 eV, where ε is 0.05 + 2.8i across c and −0.06 + 2.6i along c.", "The remaining notes are on the crystal's structure and ground state.", "The magnetic order is undecided, since the lowest states are too close to rank with confidence. DFT often gives a metal weak moments that the real one lacks, so this one's may not be real.", "Spin–orbit coupling takes the ground state's largest spin moment from 0.42 to 0.13 μB."]}, "run_times": {"this_property": ["r²SCAN single point with independent-particle optics (6 atoms, 1,296 k-points, 324-point k-mesh for the optics, 112 bands, k·p interpolation between the k-points, spin-polarised): 2.4 min on 4 vCPUs (AMD EPYC)."]}}